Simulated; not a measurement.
{"formula": "Y3Sc7Pt4", "space_group": "C2/m", "property": "relaxed structure and formation energy", "method": {"name": "r²SCAN", "program": "dft", "known_error": "On alloys and other crystals with few anions or none in our tests, it missed measured formation enthalpies by 0.05 eV per atom and volumes by 1.5% on average. Its competing phases and elements may have used any of our builds. Put on one zero, their energies agreed within 0.13 meV per atom in nine of ten, but about one magnetic run in fifty ended in another state."}, "notes": ["A learned potential took the relaxation's first steps, and DFT finished it. No distortion of lower symmetry was looked for, except any that an order of spins or orbitals brings, so the crystal may be unstable against one.", "The values with spin–orbit coupling rest on a further run, with no atom moved and the spins started along c. All the others leave it out.", "The hull is built from a list of measured and predicted phases of these elements, in the same method. Most of those were relaxed by a learned potential and then loosely by DFT, which in a few left the potential's cell as it was.", "In our tests the cohesive energies of 22 transition metals missed by 0.4 eV per atom on average, and a compound carries its elements' errors in proportion.", "The states at the Fermi level are averaged over about 0.1 eV.", "A label such as Y1 counts that element's sites, in the structure's order.", "The formation energy is relative to hcp Y (ferromagnetic in r²SCAN, unlike the real metal; the moments lower that metal by about 40 meV per Y atom), hcp Sc (ferromagnetic in r²SCAN, unlike the real metal; the moments lower that metal by about 40 meV per Sc atom) and fcc Pt.", "Our list of phases has no other structure of this formula, so none was compared.", "r²SCAN can give a metal moments that are too large, or that the real one lacks, and can choose the wrong order."], "caution": "Some of these results are doubtful; see the notes after them.", "values": {"formation_energy_eV_per_atom": -0.829, "energy_above_hull_meV_per_atom": 75, "cohesive_energy_eV_per_atom": 5.35, "band_gap_eV": 0.0, "states_at_fermi_level_per_eV_per_atom": 1.14, "unenhanced_sommerfeld_coefficient_mJ_per_K2_per_mol_of_atoms": 2.68, "density_g_per_cm3": 7.14, "volume_Å3_per_atom": 22.63, "magnetic_order": "ferromagnetic", "kind_of_order_is_decided_in_this_method": false, "net_moment_μB_per_formula_unit": 3.13, "formation_energy_with_spin_orbit_eV_per_atom": -0.832, "band_gap_with_spin_orbit_eV": 0.0, "states_at_fermi_level_with_spin_orbit_per_eV_per_atom": 1.1, "dimensions_of_bonding": 3, "is_polar": false, "nearest_neighbours_Å": {"Sc–Pt": 2.71, "Y–Pt": 3.06}, "neighbours": {"Y1": "6 Pt (2 at 3.06 and 4 at 3.44 Å, the nearest two 180° apart) and 10 Sc (2 at 3.55, 4 at 3.69 and 4 at 3.76 Å)", "Y2": "4 Pt (2 at 3.11 and 2 at 3.43 Å) and 10 Sc at 3.24 to 3.49 Å", "Sc1": "2 Pt at 2.88 Å (180° apart), 6 Sc (4 at 3.23 and 2 at 3.29 Å) and 4 Y at 3.43 Å [cuboctahedron]", "Sc2 and Sc4": "3 Pt at 2.71 to 2.76 Å, 5 Sc at 3.03 to 3.29 Å and 4 Y at 3.24 to 3.69 Å", "Sc3": "4 Pt (1 at 2.76, 1 at 2.77 and 2 at 2.80 Å), 3 Sc (1 at 3.03 and 2 at 3.28 Å) and 5 Y (2 at 3.24, 1 at 3.49 and 2 at 3.76 Å)", "Pt1": "6 Sc at 2.75 to 2.88 Å and 3 Y (1 at 3.06 and 2 at 3.43 Å)", "Pt2": "5 Sc (1 at 2.71, 2 at 2.75 and 2 at 2.76 Å) and 4 Y (2 at 3.11 and 2 at 3.44 Å)"}, "lowest_mixture_of_other_formulas": [{"formula": "YScPt", "space_group": "Pnma", "share_of_atoms": 0.643, "formation_energy_eV_per_atom": -1.057, "structure_is_from": "our own calculations"}, {"formula": "Sc2Pt", "space_group": "Pnma", "share_of_atoms": 0.214, "formation_energy_eV_per_atom": -1.047, "structure_is_from": "the Materials Project"}, {"formula": "Sc", "share_of_atoms": 0.143}], "energy_above_that_mixture_meV_per_atom": 75}, "structure": {"cell": {"a": 16.545, "b": 4.533, "c": 10.417, "beta": 125.82}, "sites": [["Y", "2a", 0, 0, 0], ["Y", "4i", 0.3087, 0, 0.3041], ["Sc", "2c", 0, 0, 0.5], ["Sc", "4i", 0.1651, 0, 0.4203], ["Sc", "4i", 0.3079, 0, 0.968], ["Sc", "4i", 0.4916, 0, 0.7125], ["Pt", "4i", 0.1068, 0, 0.8394], ["Pt", "4i", 0.3293, 0, 0.7244]], "relaxed_in": "r²SCAN", "before_relaxation": {"source": "a calculated one from the Alexandria database", "space_group": "C2/m", "cell": {"a": 16.49, "b": 4.568, "c": 10.404, "beta": 125.89}, "sites": [["Y", "2a", 0, 0, 0], ["Y", "4i", 0.3102, 0, 0.3072], ["Sc", "2c", 0, 0, 0.5], ["Sc", "4i", 0.1649, 0, 0.4207], ["Sc", "4i", 0.3082, 0, 0.9689], ["Sc", "4i", 0.4905, 0, 0.7095], ["Pt", "4i", 0.106, 0, 0.839], ["Pt", "4i", 0.3301, 0, 0.7266]]}}, "notes_on_the_results": {"notes": ["The magnetic order is undecided, since the lowest states are too close to rank with confidence."]}, "run_times": {"relaxation_and_ground_state": ["The learned potential PET-MAD, first guess at the structure, which DFT may not use (14 atoms): 21 s on 4 vCPUs (AMD EPYC).", "r²SCAN single point, 2 runs (14 atoms): 33 s (120 k-points, light settings) and 46 s (36 k-points, spin-polarised) on 4 vCPUs (Intel Xeon).", "r²SCAN single point, 19 runs (spin-polarised): from 16 s (14 atoms, 120 k-points, light settings) to 2.6 min (28 atoms, 72 k-points, light settings) on 16 vCPUs, summing to 23 min.", "r²SCAN relaxation (14 atoms, 135 k-points, spin-polarised, 6 steps): 61 s on 16 vCPUs (Intel Xeon).", "r²SCAN single point with band energies (14 atoms, 320 k-points, bands at 218 k-points, spin-polarised): 1.9 min on 16 vCPUs (Intel Xeon).", "r²SCAN single point with density of states (14 atoms, 81 k-points, 648-point k-mesh for the density of states, spin-polarised): 56 s on 16 vCPUs (Intel Xeon).", "r²SCAN+SOC single point with density of states (14 atoms, 81 k-points, 648-point k-mesh for the density of states): 2.6 min on 16 vCPUs (Intel Xeon).", "Together these used 7.9 vCPU-hours."]}}